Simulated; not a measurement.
{"formula": "KNaSn2F6", "space_group": "R3", "property": "band gap", "method": {"name": "HSE06, without phonons or spin–orbit coupling, but for the values that name the coupling", "program": "dft"}, "notes": ["HSE06's band edges were sought on its k-mesh, at points where the ground state's bands lie at or near their edges, and where its own levels pointed to a narrower gap. So a place that symmetry doesn't fix is usually taken from those bands, and is only rough.", "The change that spin–orbit coupling makes to the gap is from HSE06 made self-consistent with it.", "Coordinates of k are in the reciprocal axes of the conventional cell."], "structure": {"cell": {"a": 6.616, "c": 14.58}, "sites": [["K", "3a", 0, 0, 0], ["Na", "3a", 0, 0, 0.4794], ["Sn", "3a", 0, 0, 0.2588], ["Sn", "3a", 0, 0, 0.7619], ["F", "9b", -0.0212, 0.2217, 0.3523], ["F", "9b", 0.1249, 0.7319, 0.5176]], "relaxed_in": "r²SCAN", "starting_structure": "a calculated one from the Alexandria database"}, "values": {"band_gap_eV": 5.08, "gap_type": "indirect", "valence_top_at": "near k = (0, 0, 0.76)", "conduction_bottom_at": "zone-boundary point k = (0, 0.5, 1)", "least_direct_gap_eV": 5.13, "least_direct_gap_at": "zone-boundary point k = (0, 0.5, 1)", "band_gap_with_spin_orbit_eV": 5.07, "least_direct_gap_with_spin_orbit_eV": 5.12}, "ground_state": {"method": "r²SCAN", "program": "dft", "energy_above_hull_meV_per_atom": 53, "band_gap_eV": 4.4, "band_gap_with_spin_orbit_eV": 4.39, "magnetic_order": "none"}, "notes_on_the_results": {"on_the_method": {"known_error": "In our tests on ten ionic halides to which it gave 4 to 6 eV, HSE06 was 1.1 to 2.6 eV narrower than the measured band gap."}}, "run_times": {"this_property": ["HSE06 single point with band energies, 2 runs (10 atoms, 3×3×3 k-mesh): 10 s (bands at 2 k-points) and 29 s (bands at 4 k-points) on 16 vCPUs (Intel Xeon).", "HSE06+SOC single point with band energies (10 atoms, 3×3×3 k-mesh, bands at 2 k-points): 3.6 min on 16 vCPUs (Intel Xeon).", "Together these used 69 vCPU-minutes."]}}